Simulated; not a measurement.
{"formula": "Y3Ir2Zn9", "space_group": "Immm", "property": "relaxed structure and formation energy", "method": {"name": "r²SCAN", "program": "dft", "known_error": "On alloys and other crystals with few anions or none in our tests, it missed measured formation enthalpies by 0.05 eV per atom and volumes by 1.5% on average. Its competing phases and elements may have used any of our builds. Put on one zero, their energies agreed within 0.13 meV per atom in nine of ten, but about one magnetic run in fifty ended in another state."}, "notes": ["The values with spin–orbit coupling rest on a further run, with no atom moved. All the others leave it out.", "The hull is built from a list of measured and predicted phases of these elements, in the same method. Most of those were relaxed by a learned potential and then loosely by DFT, which in a few left the potential's cell as it was.", "In our tests the cohesive energies of 22 transition metals missed by 0.4 eV per atom on average, and a compound carries its elements' errors in proportion.", "The states at the Fermi level are averaged over about 0.1 eV.", "A label such as Y1 counts that element's sites, in the structure's order.", "The formation energy is relative to hcp Y (ferromagnetic in r²SCAN, unlike the real metal; the moments lower that metal by about 40 meV per Y atom), fcc Ir and hcp Zn.", "Our list of phases has no other structure of this formula, so none was compared."], "values": {"formation_energy_eV_per_atom": -0.469, "energy_above_hull_meV_per_atom": 33, "cohesive_energy_eV_per_atom": 3.32, "band_gap_eV": 0.0, "states_at_fermi_level_per_eV_per_atom": 0.58, "unenhanced_sommerfeld_coefficient_mJ_per_K2_per_mol_of_atoms": 1.38, "density_g_per_cm3": 8.55, "volume_Å3_per_atom": 17.19, "magnetic_order": "none", "formation_energy_with_spin_orbit_eV_per_atom": -0.467, "band_gap_with_spin_orbit_eV": 0.0, "states_at_fermi_level_with_spin_orbit_per_eV_per_atom": 0.57, "dimensions_of_bonding": 3, "is_polar": false, "nearest_neighbours_Å": {"Zn–Zn": 2.5, "Ir–Zn": 2.59, "Y–Zn": 2.96, "Y–Ir": 2.98}, "neighbours": {"Y1": "12 Zn (4 at 2.96 and 8 at 3.24 Å) and 4 Ir at 3.47 Å", "Y2": "2 Ir at 2.98 Å and 14 Zn at 3.01 to 3.39 Å", "Ir": "8 Zn (2 at 2.59, 4 at 2.68 and 2 at 2.71 Å), 4 Y (2 at 2.98 and 2 at 3.47 Å) and 1 Ir at 3.38 Å", "Zn1": "4 Zn at 2.54 Å, 4 Ir at 2.71 Å and 4 Y at 3.24 Å", "Zn2": "4 Zn (2 at 2.50, 1 at 2.54 and 1 at 2.76 Å), 2 Ir at 2.68 Å and 4 Y (1 at 2.96, 2 at 3.01 and 1 at 3.39 Å) [1 more Zn at 3.24 Å]", "Zn3": "4 Zn (3 at 2.50 and 1 at 2.76 Å), 1 Ir at 2.59 Å and 5 Y (2 at 3.07, 1 at 3.21 and 2 at 3.24 Å)"}, "shortest_distances_of_other_pairs_Å": {"Y–Y": 3.94}, "lowest_mixture_of_other_formulas": [{"formula": "YIrZn4", "space_group": "F-43m", "share_of_atoms": 0.476, "formation_energy_eV_per_atom": -0.487, "structure_is_from": "Alexandria"}, {"formula": "Y3Zn11", "space_group": "Immm", "share_of_atoms": 0.333, "formation_energy_eV_per_atom": -0.381, "structure_is_from": "the Materials Project"}, {"formula": "YIrZn", "space_group": "Pnma", "share_of_atoms": 0.191, "formation_energy_eV_per_atom": -0.75, "structure_is_by_analogy": true}], "energy_above_that_mixture_meV_per_atom": 33}, "structure": {"cell": {"a": 4.243, "b": 8.874, "c": 12.785}, "sites": [["Y", "2a", 0, 0, 0], ["Y", "4i", 0, 0, 0.3081], ["Ir", "4h", 0, 0.1903, 0.5], ["Zn", "2d", 0.5, 0, 0.5], ["Zn", "8l", 0, 0.2788, 0.1266], ["Zn", "8l", 0, 0.3592, 0.3348]], "relaxed_in": "r²SCAN", "before_relaxation": {"source": "a calculated one from the Alexandria database", "space_group": "Immm", "cell": {"a": 4.316, "b": 8.986, "c": 12.793}, "sites": [["Y", "2a", 0, 0, 0], ["Y", "4i", 0, 0, 0.3081], ["Ir", "4h", 0, 0.1874, 0.5], ["Zn", "2d", 0.5, 0, 0.5], ["Zn", "8l", 0, 0.2791, 0.1275], ["Zn", "8l", 0, 0.3599, 0.3355]]}}, "notes_on_the_results": {"notes": ["DFT reaches this structure both by itself and after a learned potential has taken the relaxation's first steps. No distortion of lower symmetry was looked for, except any that an order of spins or orbitals brings, so the crystal may be unstable against one.", "No lower state came from starting with parallel or opposed spins."]}, "run_times": {"relaxation_and_ground_state": ["The learned potential PET-MAD, first guess at the structure, which DFT may not use (14 atoms): 10 s on 4 vCPUs (Intel Xeon).", "r²SCAN single point, 10 runs (14 atoms): from 14 s (144 k-points, light settings) to 40 s (135 k-points, spin-polarised, light settings) on 4 vCPUs (AMD EPYC), summing to 3.9 min.", "r²SCAN single point, 5 runs: from 12 s (14 atoms, 400 k-points) to 33 s (28 atoms, 90 k-points, spin-polarised, light settings) on 16 vCPUs (AMD EPYC), summing to 1.9 min.", "r²SCAN relaxation, 2 runs (14 atoms): 8 s (81 k-points, 5 steps) and 13 s (144 k-points, 7 steps) on 16 vCPUs (AMD EPYC).", "r²SCAN single point with band energies (14 atoms, 189 k-points, bands at 166 k-points): 14 s on 16 vCPUs (AMD EPYC).", "r²SCAN single point with density of states (14 atoms, 128 k-points, 1,024-point k-mesh for the density of states): 15 s on 16 vCPUs (AMD EPYC).", "r²SCAN+SOC single point with density of states (14 atoms, 128 k-points, 1,024-point k-mesh for the density of states): 47 s on 16 vCPUs (AMD EPYC).", "Together these used 72 vCPU-minutes."]}}